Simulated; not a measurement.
{"formula": "SrAs2O6", "space_group": "P-31m", "property": "point defect", "of": {"defect": "Nd on Sr's site"}, "method": {"name": "HSE06 supercell at one k-point, with the atoms held where r²SCAN left them after a search in PBEsol, and corrected for its size, with the 4f electrons of Nd held in the core, as many as Nd³⁺ has", "program": "VASP 6.6.1, with our DFT code for the band gap and the permittivities, and pydefect 0.10.1 for the correction", "known_error": "This sort of defect wasn't checked systematically, but donors' levels deeper than 0.1 eV were 0.3 eV from measured ones on average, and anion vacancies' 0.5 eV; any level at which the 4f shell of Nd gains or loses an electron is missing, and so is any charge that needs one."}, "notes": ["Charges from +1 to −1 were calculated, in a supercell of 72 atoms whose images lie 9.7 Å apart. There, at one mean-value k-point, away from Γ, VASP relaxed ten defect structures with PBEsol, and then, with r²SCAN, the best at each charge that the defect held. A relaxation stops, often at its first step in the second functional, once it is predicted to gain under 4 meV more in the first or 8 meV in the second, and that gain is counted. One that runs out of steps may have up to 50 meV left. The size correction (after Kumagai and Oba) uses a static permittivity of 6.9 to 11.0 by axis.", "This Nd has its usual valence at a charge of +1, so at −1 the last electrons may be trapped on the host's atoms beside it. Only the nearest neighbours are listed, so longer bonds may be left out.", "The remaining notes are on the crystal's structure and ground state.", "The gap in r²SCAN is typically 20 to 30% too narrow, by our tests."], "caution": "Some of these results are doubtful; see the notes after them.", "structure": {"cell": {"a": 4.871, "c": 5.461}, "sites": [["Sr", "1a", 0, 0, 0], ["As", "2d", "1/3", "2/3", 0.5], ["O", "6k", 0.3829, 0, 0.31]], "relaxed_in": "r²SCAN", "starting_structure": "a calculated one from the Materials Project"}, "values": {"host_band_gap_eV": 5.59, "stable_charges": null, "transition_levels": [{"charges": "+1/-1", "above_valence_band_eV": null, "below_conduction_band_eV": null}]}, "ground_state": {"method": "r²SCAN", "program": "our DFT code", "energy_above_hull_meV_per_atom": 0, "magnetic_order": "none"}, "notes_on_the_results": {"notes": ["VASP then ran HSE06 on three of the defect's structures and on the perfect cell, with the atoms held. Those are the states that were stable in r²SCAN or might become so, and the hybrid hasn't tested any other charge. The valence-band top is the perfect cell's highest level, moved by r²SCAN's step from its k-point to the true top, and the gap of 5.6 eV is HSE06's by our DFT code.", "As the Fermi level rises through the gap, the defect's charge seems to go from +1 to −1. (+1/−1) isn't settled: at a charge of 0, the study in r²SCAN, with self-interaction taken out, traps its electron, and the hybrid binds it less than that study does, and by under 0.6 eV if at all, on a structure from that study. Whatever that state's energy, the charges +1 and −1 cross 5.14 eV above the valence-band top and 0.45 eV below the conduction-band bottom, so the donor level is at least that deep. The charge of −1 may not be stable at all, since the state at a charge of 0 may lie lower.", "Counting from the valence-band top, the study from r²SCAN's energies, in the same gap, has (+1/0) at 4.80 eV; (0/−1) unsettled at 5.42 eV. That study's energy at a charge of 0 isn't plain r²SCAN's, whose self-interaction tends to spread a carrier. The trapped electron's energy is taken from its orbital, as calculated in the same structure without that carrier. Not all of that study's levels are settled.", "At a charge of +1, it has 6 O at 2.45 Å, where Sr had 6 O at 2.52 Å. At a charge of −1, it has 6 O at 2.19 to 2.58 Å, where Sr had 6 O at 2.52 Å.", "With self-interaction taken out, the study in r²SCAN traps an electron 0.79 eV from the conduction-band bottom, at a charge of 0. Methods can differ by half an eV or more on such a carrier, even on one structure.", "The 4f electrons of Nd are held in the core, so any band edge, level or trapping that they would bring is left out. At a charge of −1 the extra electrons spread widely from each of the search's usual starting structures that settled in PBEsol, whose conduction band lies too low. So three distorted starting structures were relaxed again at a k-point where that band lies 0.61 eV higher. The lowest structure that kept those electrons localised was relaxed in r²SCAN at the usual k-point, and kept them there too.", "These further numbers aren't settled. A state at a charge of 0 isn't counted, since a carrier is bound less than in r²SCAN with its self-interaction taken out. If it is counted, then by HSE06's own states, at +1, 0 and −1, the metastable (+1/0) lies 0.06 eV below the conduction-band bottom.", "HSE06 often makes so wide a gap too narrow, by a few tenths of an eV or, in the widest, by over 2 eV, so levels may lie further from one edge or both than is given, and one just inside the true gap may be missed.", "Another form of this crystal is 1 meV per atom lower, so this one may be unstable to a distortion that this supercell can't hold."]}, "run_times": {"this_property": ["Our DFT code, r²SCAN single point (9 atoms, 96 k-points): 3 s on 4 vCPUs (AMD EPYC 9R45).", "Our DFT code, HSE06 single point with band energies (9 atoms, 4×4×4 k-mesh, bands at 5 k-points): 32 s on 16 vCPUs (Intel Xeon).", "Our DFT code, r²SCAN single point with band energies (9 atoms, 6×6×6 k-mesh, bands at 4 k-points): 6 s on 4 vCPUs (Intel Xeon).", "Our DFT code, r²SCAN DFPT Γ-point phonons, permittivity and Born charges with their ground state (9 atoms, 96 k-points, further k-points of its own for the field's response): 12 s on 16 vCPUs (AMD EPYC).", "pydefect, finite-size charge corrections, 15 runs: 2 to 4 s each on 4 vCPUs, summing to 35 s.", "Its runs, timed or not, include those on the perfect crystal, and the semilocal search for the defect's structures."]}}